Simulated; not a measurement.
{"formula": "ErHP4O12", "space_group": "P2_1/c", "property": "band gap", "method": {"name": "HSE06, without phonons or spin–orbit coupling", "program": "our DFT code"}, "notes": ["HSE06's band edges were sought on its k-mesh, at points where the ground state's bands lie at or near their edges, and where its own levels pointed to a narrower gap. So a place that symmetry doesn't fix is usually taken from those bands, and is only rough.", "Real 4f levels can lie within the gap, and absorb light below it.", "Coordinates of k are in the reciprocal axes of the conventional cell.", "The remaining notes are on the crystal's structure and ground state.", "Er is calculated as trivalent, with its 4f electrons held in the core, so their moment and levels are left out. Its PAW file is pslibrary's, regenerated with an added f projector that was set by agreement with VASP."], "structure": {"cell": {"a": 13.615, "b": 7.111, "c": 9.575, "beta": 101.13}, "sites": [["Er", "4e", 0.2304, 0.0558, 0.0603], ["H", "4e", 0.2896, 0.6375, 0.9432], ["P", "4e", 0.0954, 0.1052, 0.7133], ["P", "4e", 0.1127, 0.7146, 0.794], ["P", "4e", 0.3981, 0.1528, 0.8103], ["P", "4e", 0.4009, 0.6782, 0.1248], ["O", "4e", 0.0141, 0.6786, 0.856], ["O", "4e", 0.0829, 0.6166, 0.1855], ["O", "4e", 0.1163, 0.1405, 0.8696], ["O", "4e", 0.1357, 0.5505, 0.7093], ["O", "4e", 0.1648, 0.1753, 0.6237], ["O", "4e", 0.1914, 0.7254, 0.4183], ["O", "4e", 0.3336, 0.6838, 0.6729], ["O", "4e", 0.336, 0.0806, 0.9093], ["O", "4e", 0.3584, 0.208, 0.1992], ["O", "4e", 0.3545, 0.5745, 0.9863], ["O", "4e", 0.4433, 0.5245, 0.2381], ["O", "4e", 0.4998, 0.2305, 0.9066]], "relaxed_in": "r²SCAN", "starting_structure": "a calculated one from the Materials Project"}, "values": {"band_gap_eV": 7.72, "gap_type": "indirect, but nearly direct", "valence_top_at": "near k = (0.47, 0.41, 0.01)", "conduction_bottom_at": "Γ", "least_direct_gap_eV": 7.74, "least_direct_gap_at": "Γ"}, "ground_state": {"method": "r²SCAN", "program": "our DFT code", "energy_above_hull_meV_per_atom": 0, "band_gap_eV": 6.52, "magnetic_order_without_4f_moments": "none"}, "notes_on_the_results": {"on_the_method": {"known_error": "In our tests on 19 crystals other than halides to which it gave over 6 eV, HSE06 missed the measured gap, mostly an edge of absorption, by 0.65 eV on average, and was usually too narrow."}}, "run_times": {"this_property": ["Our DFT code, HSE06 single point with band energies (72 atoms, 9 k-points, bands at 9 k-points): 9.9 min on 32 vCPUs (Intel Xeon)."]}}